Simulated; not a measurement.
{"property": "capture of carriers at a defect's level", "host": "zinc-blende CdTe", "formula": "CdTe", "space_group": "F-43m", "defect": "Sb on a site of Cd", "symbol": "Sb_Cd", "level": "(+1/0)", "series": ["Capture at the levels of Sb_Cd in zinc-blende CdTe", "Capture at the (+1/0) level of Sb_Cd in zinc-blende CdTe, alone and with a neighbouring defect", "Capture at the (+1/0) level of defects on a site of Cd in zinc-blende CdTe", "Capture at the (+1/0) level of Sb on a cation's site, in several hosts"], "method": "Every value is calculated by DFT, and not measured, in our plane-wave PAW DFT code. Each is under its method's name: the screened hybrid HSE06; DD-r²SCAN, which is r²SCAN with a share of 1/ε∞ = 0.133 of unscreened exact exchange; the middle-range hybrid HISS; or plain r²SCAN, whose gap is too narrow. The cell has 216 sites, on r²SCAN's lattice, with one mean-value k-point and smooth cutoffs centred on 330 eV (HSE06 and HISS) and 540 eV (DD-r²SCAN and r²SCAN). The defect's runs and the band edges take large frozen cores for Cd and Te. Each charge's start came from a search of many sites, shapes and spins in r²SCAN and HSE06. HSE06 relaxed those starts. To find two states that a downhill path joins, one charge's structure is then given the other charge and relaxed. Each method relaxed both states at those spins, and followed each along the line through the minima, with closed shells kept unpolarised. Lower electronic states were searched for at both minima's structures, and not at the other points. The points take a looser SCF tolerance than the default, which moved a test's energy by under 0.2 meV. Where the carrier leaves its orbital on the defect, the difference of the two curves is extended as a straight line. Levels have Kumagai and Oba's correction (Phys. Rev. B 89, 195205), and count from that method's own band edges. The ions beyond the cell are added, as a second vibration that a point charge displaces, to the relaxation energies, Huang–Rhys factors, light, barriers and cross-sections. Cross-sections follow Alkauskas, Yan and Van de Walle (Phys. Rev. B 90, 075202), on each method's anharmonic curves. All take HSE06's electron–phonon coupling with the bands within 26 meV of the edge, uncorrected for the cell's charge, and a point charge's Sommerfeld factor at HSE06's harmonic mean mass. That analysis is by our own code. There is no spin–orbit coupling, dispersion term, vibrational entropy or narrowing of the gap by vibrations.", "lab_check": {"result": "This kind missed most of the marks that were set before it was compared with measurements. Only its levels passed. The figures are HSE06's, mostly for Si, Ge and GaN, and no gate oxide or silicon nitride was checked.", "levels": "Passed in HSE06 and DD-r²SCAN, and missed in the other two. 55 of 57 were found, and missed by 0.13 eV on average (10% of the gap), and by up to 0.67. DD-r²SCAN's missed by 0.13, HISS's by 0.18 and r²SCAN's by 0.28. Differences within a host missed by 0.14 eV, which is 90% of their mean size, though those over 0.2 eV had the right sign in 93% of pairs. The only three in oxides (Ga₂O₃ and ZnO) were all about 0.4 eV too shallow (34 to 71% of their depth). HSE06's gaps of GaN and AlN are 8% too narrow, and the other hybrids' 5 to 16% too wide. Oxides' gaps may be further off.", "relaxation_energies": "Missed. 20 were too large by 0.17 eV on average (53% of the measured mean), as an offset and not a factor, and the other hybrids' were larger still. In GaN about 0.07 eV of that comes from how the measured ones are defined. Changes within a host were good to 28%, and those over 0.1 eV had the right sign in 96% of pairs. Ten phonon energies were 37% too low, largely as they leave out the ions beyond the cell.", "light": "Missed. All 16 energies were too low, by 0.45 eV on average (17%; DD-r²SCAN's missed by 12% and HISS's by 11%) and by up to 1.3 in ZnO, though changes over 0.2 eV within a host all had the right sign. Ten widths in GaN were within 11% on average, but their order was unreliable.", "cross_sections": "Missed badly. 30 of 44 got a value. The 16 that release under three times their relaxation energy were off by a median factor of 10, and by up to 10⁵. The other 14 were off by a median factor of about 6,000, and by up to 10¹⁰ or more, nearly all too low, as were all 7 at attractive centres.", "barriers": "Missed. The cross-sections' own had a value for only 11, which missed by 0.02 eV on average, or as much as their size. Of the 16 classical barriers on the curves, 8 were under 0.1 eV, and the rest were 0.12 to 2.3 eV. So a high barrier or a small cross-section here doesn't show that the real capture is slow."}, "known_error": "A random sample, of 69 levels of 25 defects, was repeated in HSE06 in a cell about twice as large, at one k-point. In gaps over 2 eV the levels moved by 0.3% of the gap on average, the relaxation energies by 1.5% of their mean and the barriers by 5% of theirs. In narrower gaps those were 1.3%, 7% and 27%, the last mostly in a few cases. Cross-sections typically moved under twofold, but at worst by over 10⁵ (in Ge). By the later, fuller set of those repeats, about one in nine distances between the minima, and one in seven Huang–Rhys factors, moved by 10% or more. Searching 26 crossings in all coordinates changed their barriers by about 20% of their mean, and lowered 5 by over 0.1 eV. In a small cell, VASP's HSE06 repeated 172 sums of the two relaxation energies to 0.3% of their mean in the wider gaps, and to 0.5% in the narrower. In one more it ended in another electronic state, and was 55% higher. A barrier that rests on an extended curve is rough. Searching 47 defects again, with three times the random moves, found a state that was over 0.1 eV lower at 5 of their 154 stable charges (3%), all in oxides.", "definitions": "Q is the mass-weighted distance along the straight line from the higher charge's minimum (x = 0) to the lower's (x = 1). A charge's relaxation energy is its energy at the other's structure above its own minimum. Its phonon energy is from the cell's curvature along Q about that minimum, and its Huang–Rhys factor counts the phonons in its relaxation. A barrier on the curves is the least classical energy at which the two states meet, with the carrier at its band's edge. Tunnelling or a crossing off the line can make a real activation energy far lower, and a repulsive centre's field adds to it. Marcus's is (released − λ)²/4λ, for the mean relaxation energy λ, where the two are within twofold. A capture is inverted if it releases more than the final charge's relaxation energy. Light's energies are vertical ones, between the level and that band's edge. They're given where they lie in the gap and both charges keep the carrier on the defect, and don't show that it glows. A width is at half height, for a Gaussian. It takes one vibration along the line for all those in the cell, and so is narrower than they would give wherever soft and stiff ones both take part. A cross-section is for direct capture by many phonons alone, into one final structure, and is the coefficient over √(3kT/m), with the density-of-states mass. It leaves out capture through excited or hydrogen-like states, other vibrations, Auger capture and light, so a real one can be far larger. The carrier is taken to be in its band, though many oxides trap holes by themselves. A host's atom between the sites, with an empty site beside it, has sometimes just swung aside by about 1 Å, with its bonds whole. A small v is a vacancy.", "notes_with_values_in_HSE06_unless_they_name_another_method": ["Some of these results are doubtful; see the notes after them."], "band_gap_eV": {"HSE06": 1.51, "DD-r²SCAN": 1.8, "HISS": 1.85, "r²SCAN": 1.17}, "level_above_valence_band_eV": {"HSE06": 1.38, "DD-r²SCAN": 1.41, "HISS": 1.48, "r²SCAN": 1.11}, "distance_between_the_minima_u½Å": {"HSE06": 10.4, "DD-r²SCAN": 10.92, "HISS": 9.61, "r²SCAN": 11.52}, "longest_move_of_an_atom_Å": {"HSE06": 0.76, "DD-r²SCAN": 0.8, "HISS": 0.72, "r²SCAN": 0.84}, "part_of_each_relaxation_energy_from_ions_beyond_the_cell_eV": 0.04, "states": [{"charge": 1, "net_spin_μB": 0, "structure_in_HSE06": "One Sb lies on a 4-fold site of Cd, with 4 Te at 2.96 to 2.98 Å.", "relaxation_energy_eV": {"HSE06": 0.76, "DD-r²SCAN": 0.78, "HISS": 0.81, "r²SCAN": 0.71}, "phonon_energy_meV": {"HSE06": 9, "DD-r²SCAN": 9, "HISS": 10, "r²SCAN": 8}, "Huang_Rhys_factor": {"HSE06": 83.0, "DD-r²SCAN": 87.0, "HISS": 82.0, "r²SCAN": 85.0}}, {"charge": 0, "net_spin_μB": 1, "structure_in_HSE06": "One Sb lies 0.78 Å from a 4-fold site of Cd, with 4 Te at 2.97 to 3.45 Å.", "relaxation_is_a_rough_one_from_an_extended_curve_in": "HSE06, DD-r²SCAN, HISS and r²SCAN", "relaxation_energy_eV": {"HSE06": 0.73, "DD-r²SCAN": 0.78, "HISS": 0.79, "r²SCAN": 0.67}, "phonon_energy_meV": {"HSE06": 6, "DD-r²SCAN": 6, "HISS": 7, "r²SCAN": 6}, "Huang_Rhys_factor": {"HSE06": 110.0, "DD-r²SCAN": 120.0, "HISS": 110.0, "r²SCAN": 110.0}}], "electron_capture": {"reaction": "Sb_Cd(+1) + e⁻ → Sb_Cd(0)", "centre": "attractive", "energy_released_eV": {"HSE06": 0.14, "DD-r²SCAN": 0.39, "HISS": 0.37, "r²SCAN": 0.07}, "barrier_on_the_curves_eV": {"HSE06": 0.13, "DD-r²SCAN": 0.06, "HISS": 0.06, "r²SCAN": 0.16}, "Marcus's_barrier_eV": {"HSE06": 0.12, "DD-r²SCAN": 0.05, "HISS": 0.06, "r²SCAN": 0.14}, "absorbed_light_that_frees_the_carrier_eV": {"HSE06": 0.89, "DD-r²SCAN": 1.17, "HISS": 1.18, "r²SCAN": 0.77}, "doubts_on_the_cross_section": "An attractive centre often captures much faster through its hydrogen-like states.", "direct_multiphonon_cross_section_at_300_K_cm²": {"HSE06": 2.3e-16, "DD-r²SCAN": 7e-15, "HISS": 4.1e-15, "r²SCAN": 7.7e-17}, "its_range_among_the_hybrids_in_decades": 1.5, "in_HSE06": {"coupling_eV_per_u½Å": 0.0065, "coupling_taken_at": "Sb_Cd(0)", "Sommerfeld_factor_at_300_K": 4.8, "coefficient_at_300_K_cm³_per_s": 8.4e-09, "cross_section_cm²": {"150 K": 4.1e-18, "450 K": 6.9e-16}, "its_activation_energy_near_300_K_eV": 0.09}}, "hole_capture": {"reaction": "Sb_Cd(0) + h⁺ → Sb_Cd(+1)", "centre": "neutral", "energy_released_eV": {"HSE06": 1.38, "DD-r²SCAN": 1.41, "HISS": 1.48, "r²SCAN": 1.11}, "barrier_on_the_curves_eV": {"HSE06": "not found, as the level stops moving", "DD-r²SCAN": "not found, as the level stops moving", "HISS": "not found, as the level stops moving", "r²SCAN": "not found, as the level stops moving"}, "Marcus's_barrier_eV": {"HSE06": 0.14, "DD-r²SCAN": 0.13, "HISS": 0.14, "r²SCAN": 0.06}, "emitted_light_eV": {"HSE06": 0.62, "DD-r²SCAN": 0.63, "HISS": 0.67, "r²SCAN": 0.4}, "its_width_at_0_K_eV": {"HSE06": 0.14, "DD-r²SCAN": 0.13, "HISS": 0.16, "r²SCAN": 0.11}, "no_cross_section": "The curves give none."}, "agreement_between_methods": {"the_level_lies": {"in the gap's upper half": "HSE06, DD-r²SCAN, HISS and r²SCAN"}, "the_electron's_capture_is": {"not inverted": "HSE06, DD-r²SCAN, HISS and r²SCAN"}, "the_hole's_capture_is": {"inverted": "HSE06, DD-r²SCAN, HISS and r²SCAN"}, "range_of_λ_among_the_hybrids_as_percent_of_its_mean": 8}, "atoms_in_HSE06": {"orbital_that_takes_the_carrier": "By Löwdin's projections at x = 0.43 and one k-point, which can make like atoms differ, it has 52% on Sb1 (mostly p) and 23% on Te1 (mostly p), and 2% on the half of the atoms that is furthest from the defect.", "bonds_and_near_distances_that_change_most_Å_from_+1_to_0": ["Te1–Sb1 2.963 → 3.453", "Cd3–Te1 2.892 → 2.803", "Cd5–Te1 2.892 → 2.803", "Cd4–Te1 2.892 → 2.803", "Cd2–Te2 2.886 → 2.840", "Cd1–Te3 2.885 → 2.840"], "columns": "atom | place at x = 0, in Å from the defect's middle | move to x = 1, in Å | moments at x = 0 and 1, in μB | Bader charges likewise", "nearest_atoms": ["Sb1 | 0.00 0.00 0.00 | 0.44 -0.44 0.44 | 0.00 0.61 | 0.71 0.50", "Te1 | -1.71 1.71 -1.71 | 0.16 -0.16 0.16 | 0.00 0.14 | -0.57 -0.58", "Te2 | 1.71 -1.71 -1.74 | 0.07 -0.07 -0.11 | 0.00 0.02 | -0.57 -0.60", "Te3 | 1.71 1.74 1.71 | 0.07 0.11 0.07 | 0.00 0.02 | -0.57 -0.60", "Te4 | -1.74 -1.71 1.71 | -0.11 -0.07 0.07 | 0.00 0.02 | -0.57 -0.60", "Cd1 | 3.32 -0.03 3.32 | 0.00 0.06 0.00 | 0.00 0.01 | 0.62 0.62", "Cd2 | 3.32 -3.33 0.03 | 0.00 0.00 -0.06 | 0.00 0.01 | 0.62 0.62", "Cd3 | -3.34 3.33 0.04 | 0.10 -0.10 -0.12 | 0.00 0.01 | 0.62 0.62", "Cd4 | 0.04 3.34 -3.34 | -0.12 -0.10 0.10 | 0.00 0.01 | 0.62 0.62", "Cd5 | -3.34 -0.04 -3.34 | 0.10 0.12 0.10 | 0.00 0.01 | 0.62 0.62"]}, "curves_in_HSE06": {"columns": "x | Q in u½Å | the cell's energy in eV above its own minimum, of Sb_Cd(+1) | of Sb_Cd(0). Brackets mark a point that the curve leaves out, as one charge's electrons are changing their state there or before it, and a dash one that wasn't obtained.", "points": ["-1.36 | -14.19 | 2.687 | –", "-1.07 | -11.13 | 1.458 | –", "-0.74 | -7.71 | 0.631 | (0.993)", "-0.38 | -3.97 | 0.155 | (0.656)", "0.00 | 0.00 | 0.000 | (0.498)", "0.14 | 1.49 | 0.020 | (0.473)", "0.29 | 2.97 | 0.077 | 0.332", "0.43 | 4.46 | 0.168 | 0.205", "0.57 | 5.94 | 0.287 | 0.110", "0.71 | 7.43 | 0.426 | 0.046", "0.86 | 8.91 | 0.573 | 0.011", "1.00 | 10.40 | 0.714 | 0.000", "1.39 | 14.49 | 1.005 | 0.077", "1.79 | 18.57 | (1.292) | 0.335", "2.18 | 22.66 | (1.740) | 0.833", "2.57 | 26.75 | – | 1.555"]}, "host_crystal": {"primitive_cell_Å": ["3.2787 -3.2787 0.0000", "-3.2787 0.0000 -3.2787", "3.2787 3.2787 0.0000"], "supercell_matrix": [[-3, -6, -3], [-3, 0, 3], [-3, 0, -3]], "nearest_image_Å": 19.7, "means_over_directions_in_r²SCAN": {"optical_permittivity": 7.52, "static_permittivity": 10.7, "mean_longitudinal_optical_phonon_meV": 20}, "masses_of_one_band_and_valley_in_HSE06": {"electron": {"density_of_states": 0.097, "harmonic_mean": 0.097}, "hole": {"density_of_states": 0.79, "harmonic_mean": 0.22}}}, "notes_on_the_results": {"notes_with_values_in_HSE06_unless_they_name_another_method": ["In HSE06, DD-r²SCAN, HISS and r²SCAN the level stops moving along the line before it reaches the valence band. An excited state, which an extended curve may follow, or other motions could still take it there, so this doesn't show that holes are captured slowly.", "In HSE06, DD-r²SCAN, HISS and r²SCAN an atom moves by over 0.6 Å, so one straight vibration describes the change only roughly."]}, "run_times": ["HSE06 relaxation and search for lower electronic states in our DFT code, 3 runs (216 atoms): 38 to 52 s each on one H100.", "HSE06 in our DFT code: both charges' relaxations, the points of both curves, and the searches for lower electronic states (216 atoms): 515 s on one H100.", "HSE06 relaxation of the perfect supercell, and band edges in the primitive cell, in our DFT code (216 atoms): 21 s on one H100.", "HSE06 electron–phonon couplings with the band edges in our DFT code (216 atoms): 211 s on one H100.", "DD-r²SCAN in our DFT code: both charges' relaxations, the points of both curves, and the searches for lower electronic states (216 atoms): 1,269 s on one H100.", "DD-r²SCAN relaxation of the perfect supercell, and band edges in the primitive cell, in our DFT code (216 atoms): 25 s on one H100.", "HISS in our DFT code: both charges' relaxations, the points of both curves, and the searches for lower electronic states (216 atoms): 536 s on one H100.", "HISS relaxation of the perfect supercell, and band edges in the primitive cell, in our DFT code (216 atoms): 27 s on one H100.", "r²SCAN in our DFT code: both charges' relaxations, the points of both curves, and the searches for lower electronic states (216 atoms): 7,471 s on 32 vCPUs (AMD EPYC 9755).", "r²SCAN relaxation of the perfect supercell, and band edges in the primitive cell, in our DFT code (216 atoms): 107 s on 32 vCPUs (Intel Xeon)."]}